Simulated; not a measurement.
{"formula": "YAu3Ga3", "space_group": "P2_1/m", "property": "electric field gradients and quadrupole couplings", "method": {"name": "r²SCAN", "program": "dft", "known_error": "These runs use's own PAW data, which differ from the ground state's."}, "notes": ["The gradients are for atoms at rest. Vzz is the tensor's principal value of largest size. A coupling is the size of eQVzz/h, for the isotope's tabulated quadrupole moment Q (Stone, IAEA, INDC(NDS)-0833, 2021). A site's number counts its element's sites in the structure's order.", "Spin–orbit coupling is left out, which can move the gradients at and beside Au. In our tests it moved some heavy elements' by next to nothing, and Bi's in Bi₂Se₃ by over half."], "caution": "Some of these results are doubtful; see the notes after them.", "values": {"sites": {"Y": {"Vzz_1e21_V_per_m2": 4.26, "asymmetry": 0.38}, "Au1": {"Vzz_1e21_V_per_m2": 16.2, "asymmetry": 0.86, "Vzz_axis": "along b", "isotope": "197Au", "quadrupole_coupling_size_MHz": 214, "highest_NQR_line_MHz": 120}, "Au2": {"Vzz_1e21_V_per_m2": 13.4, "asymmetry": 0.42, "Vzz_axis": "towards a neighbouring Ga", "isotope": "197Au", "quadrupole_coupling_size_MHz": 177, "highest_NQR_line_MHz": 90.9}, "Au3": {"Vzz_1e21_V_per_m2": 2.3, "asymmetry": 0.22, "Vzz_axis": "towards a neighbouring Ga", "isotope": "197Au", "quadrupole_coupling_size_MHz": 30.5, "highest_NQR_line_MHz": 15.4}, "Ga1": {"Vzz_1e21_V_per_m2": 5.18, "asymmetry": 0.73, "isotope": "69Ga", "quadrupole_coupling_size_MHz": 21.4, "highest_NQR_line_MHz": 11.6}, "Ga2": {"Vzz_1e21_V_per_m2": 5.76, "asymmetry": 0.29, "isotope": "69Ga", "quadrupole_coupling_size_MHz": 23.8, "highest_NQR_line_MHz": 12.1}, "Ga3": {"Vzz_1e21_V_per_m2": -4.61, "asymmetry": 0.45, "isotope": "69Ga", "quadrupole_coupling_size_MHz": 19.1, "highest_NQR_line_MHz": 9.86}}}, "structure": {"cell": {"a": 7.013, "b": 4.461, "c": 8.875, "beta": 107.64}, "sites": [["Y", "2e", 0.158, 0.25, 0.2934], ["Au", "2e", 0.0857, 0.25, 0.6203], ["Au", "2e", 0.6726, 0.25, 0.4373], ["Au", "2e", 0.741, 0.25, 0.9531], ["Ga", "2e", 0.1007, 0.25, 0.9131], ["Ga", "2e", 0.493, 0.25, 0.6626], ["Ga", "2e", 0.4981, 0.25, 0.1215]], "relaxed_in": "r²SCAN", "starting_structure": "a calculated one from the Alexandria database"}, "ground_state": {"method": "r²SCAN", "program": "dft", "energy_above_hull_meV_per_atom": 8, "magnetic_order": "none"}, "notes_on_the_results": {"notes": ["At Au3, a coarser mesh of k-points changes the gradient by 18%.", "By Löwdin's projections in the DFT code, Au1's d orbitals hold 9.64 electrons, and dxy + dx²−y² − (dxz + dyz)/2 − dz² is −0.03, with z along the axis of Vzz; Au2's d orbitals hold 9.59 electrons, and dxy + dx²−y² − (dxz + dyz)/2 − dz² is −0.04, with z along the axis of Vzz; Au3's d orbitals hold 9.51 electrons, and dxy + dx²−y² − (dxz + dyz)/2 − dz² is −0.03, with z along the axis of Vzz. These counts move charge from anions to cations, so they compare only between sites with like neighbours, and to about 0.03 electron. A positive imbalance makes Vzz more positive, but uneven p orbitals, which aren't counted, often outweigh it.", "The gradient at Au1, Au2 and Au3 is less sure than the known error says. Those of linear gold(I) were 11 to 38% too small, and those of square-planar gold(III) up to 1.9 mm/s off, most of all where the measured one is near zero.", "At Y, Ga1, Ga2 and Ga3, a coarser mesh of k-points may change the gradient by up to a quarter, or by 0.04 × 10²¹ V/m² where it is small.", "Where the asymmetry is near 1, Vzz's sign and axis say little."]}, "run_times": {"this_property": ["r²SCAN single point with electric field gradients (14 atoms, 700 k-points): 67 s on 16 vCPUs (Intel Xeon).", "r²SCAN single point with electric field gradients on a coarser k-mesh as a check (14 atoms, 336 k-points): 68 s on 4 vCPUs (Intel Xeon).", "r²SCAN single point (14 atoms, 336 k-points): 28 s on 16 vCPUs (AMD EPYC).", "Together these used 30 vCPU-minutes."]}}